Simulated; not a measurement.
{"formula": "Li2Mg2US6", "space_group": "C2/m", "property": "refractive index and optical absorption", "method": {"name": "r²SCAN by independent particles, moved to HSE06's gap, without excitons, local fields, phonons or spin–orbit coupling", "program": "dft", "known_error": "In our tests on 54 crystals with direct gaps over 1.2 eV, it missed the refractive index measured below the gap by 3% on average, while Abbe numbers were about a quarter too high, and absorption near the edge was often only half the measured."}, "notes": ["The onsets share the error of HSE06's gap. In our three tests on gaps that end in an empty f level, HSE06 without spin–orbit coupling lay 0 to 1.1 eV above the measured optical gap.", "Coordinates of k are in the reciprocal axes of the conventional cell.", "The remaining notes are on the crystal's structure and ground state.", "With spin–orbit coupling a gap in r²SCAN is usually too narrow, so it needn't be nearer the real one than the gap without."], "caution": "Some of these results are doubtful; see the notes after them.", "values": {"refractive_index_at_long_wavelengths": 2.45, "electronic_permittivity": 5.99, "refractive_index_at_589_nm": 2.69, "refractive_index_at_589_nm_by_polarisation": {"perpendicular to the ab plane": 2.57, "along a": 2.7, "along b": 2.8}, "birefringence_at_long_wavelengths": 0.146, "birefringence_at_589_nm": 0.232, "abbe_number": null, "onset_of_direct_absorption_at_1_per_μm_eV": 2.55, "onset_above_band_gap_eV": 0.42, "onset_of_direct_absorption_at_10_per_μm_eV": 2.89, "direct_absorption_at_589_nm_per_μm": 0, "efficiency_of_an_ideal_solar_cell_0.5_μm_thick_by_direct_absorption_percent": 10.3}, "structure": {"cell": {"a": 6.445, "b": 11.056, "c": 6.483, "beta": 108.96}, "sites": [["Li", "4g", 0, 0.1656, 0], ["Mg", "4h", 0, 0.3323, 0.5], ["U", "2c", 0, 0, 0.5], ["S", "4i", 0.2477, 0, 0.2646], ["S", "8j", 0.239, 0.1653, 0.7395]], "relaxed_in": "r²SCAN", "starting_structure": "a calculated one from the Alexandria database"}, "ground_state": {"method": "r²SCAN", "program": "dft", "energy_above_hull_meV_per_atom": 62, "magnetic_order": "none"}, "notes_on_the_results": {"notes": ["Every transition is moved up by 1.18 eV, which makes the least direct gap 2.19 eV, as in HSE06. The band gap in HSE06 is 2.14 eV, and without phonons nothing is absorbed between the two.", "The transition across r²SCAN's least direct gap, at the zone-boundary point k = (0, 1, 0), is forbidden or nearly so: its Kane energy 2|p|²/m is under 0.01 eV. The first transition at that point whose mean Kane energy is 1 eV or more lies 2.84 eV higher.", "Direct absorption that is under 1 per μm, but can still matter in a thick piece, begins at the least direct gap of 2.19 eV.", "The polarisations' onsets lie close together: their spread, from where one reaches 1 per μm to where all do, is 0.06 eV.", "Up to 9 eV, the mean ε₂, smoothed by 0.1 eV, has peaks of 6.2 at 3.1 eV, 5.0 at 3.8 eV, 4.9 at 5.7 eV and 5.4 at 6.6 eV.", "The mean index rises by 0.3503 from 656 to 486 nm, for an Abbe number of 4.8, which doesn't count, since the crystal absorbs at or near those wavelengths.", "Sunlight (AM1.5G) offers 11.8 mA/cm² above the band gap of 2.14 eV, of which a film 500 nm thick on a mirror, with no reflection at its front, absorbs 6.1 by direct transitions. With only the radiative loss of a perfect absorber with that gap, a film's efficiency would be 10.3%. That is as uncertain as the absorption near the edge.", "The shift exceeds the gap that it corrects, so the strength of the absorption near the edge is uncertain. With an empty 5f shell, the real absorption can begin far under HSE06's gap. UO₃'s begins about 1 eV under it (Wei et al., Chem. Sci. 16, 6744, 2025), and uranyl salts absorb from 2.5 eV (Skrodzki et al., Sci. Rep. 8, 11629, 2018), though our HSE06 gives UO₂F₂ a gap of 5.0 eV. If p, d or f levels of uranium form a band edge, spin–orbit coupling mixes them, which can brighten a weak or forbidden transition, though not one that parity forbids. r²SCAN misplaces the f levels of uranium, so the transitions from or to them are unreliable.", "Spin–orbit coupling, which is left out, narrows the least direct gap by 0.18 eV, and may move the onsets by as much. The absorption at 589 nm could then be much stronger.", "The remaining notes are on the crystal's structure and ground state.", "At its size, the gap in r²SCAN is typically 20 to 40% too narrow, by our tests, and can be under half the real one."]}, "run_times": {"this_property": ["HSE06 single point with band energies (11 atoms, 84 k-points, bands at 4 k-points): 2.9 min on 16 vCPUs (Intel Xeon).", "r²SCAN single point with independent-particle optics (11 atoms, 160 k-points, 40-point k-mesh for the optics, 93 bands, k·p interpolation between the k-points): 98 s on 4 vCPUs (Intel Xeon).", "r²SCAN single point with independent-particle optics (11 atoms, 160 k-points, 1 k-point for the optics, 28 empty bands): 36 s on 4 vCPUs (Intel Xeon).", "Together these used 55 vCPU-minutes."]}}